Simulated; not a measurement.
{"formula": "Mg2CrRh3", "space_group": "Cmmm", "property": "relaxed structure and formation energy", "method": {"name": "r²SCAN", "program": "dft", "known_error": "On magnetic metals in our tests, it missed measured formation enthalpies by 0.08 eV per atom and volumes by 2% on average. Its competing phases and elements may have used any of our builds. Put on one zero, their energies agreed within 0.13 meV per atom in nine of ten, but about one magnetic run in fifty ended in another state."}, "notes": ["A learned potential took the relaxation's first steps, and DFT finished it. No distortion of lower symmetry was looked for, except any that an order of spins or orbitals brings, so the crystal may be unstable against one.", "The hull is built from a list of measured and predicted phases of these elements, in the same method. Most of those were relaxed by a learned potential and then loosely by DFT, which in a few left the potential's cell as it was.", "In our tests the cohesive energies of 22 transition metals missed by 0.4 eV per atom on average, and a compound carries its elements' errors in proportion.", "The states at the Fermi level are averaged over about 0.1 eV.", "A label such as Mg1 counts that element's sites, in the structure's order.", "The formation energy is relative to hcp Mg, antiferromagnetic bcc Cr and fcc Rh.", "Our list of phases has no other structure of this formula, so none was compared.", "r²SCAN puts the magnetic metals Cr, Fe and Co too low in energy beside many of their compounds, so one that has been made can seem unstable, most of all where that element is among its competing phases. In our tests, the formation energies of CoSb, Co₂P, Zr₂Co, HfCo₂, FeGe, FeSi and Cr₃Si lay about 0.1 to 0.2 eV per atom above measured ones, but those of Pt's alloys with Cr or Fe (CrPt₃, FePt, FePt₃ and Fe₃Pt) lay about as far below.", "r²SCAN can give a metal moments that are too large, or that the real one lacks, and can choose the wrong order."], "caution": "Some of these results are doubtful; see the notes after them.", "structure": {"cell": {"a": 4.309, "b": 12.921, "c": 6.151}, "sites": [["Mg", "2a", 0, 0, 0], ["Mg", "2d", 0, 0, 0.5], ["Mg", "4i", 0, 0.3332, 0], ["Cr", "4j", 0, 0.3357, 0.5], ["Rh", "4l", 0, 0.5, 0.258], ["Rh", "8n", 0, 0.17, 0.2633]], "relaxed_in": "r²SCAN", "before_relaxation": {"source": "a guess, made by putting other elements into another crystal's structure, and relaxing or resizing it with learned potentials", "space_group": "Cmmm", "cell": {"a": 4.301, "b": 12.889, "c": 6.185}, "sites": [["Mg", "2a", 0, 0, 0], ["Mg", "2d", 0, 0, 0.5], ["Mg", "4i", 0, 0.333, 0], ["Cr", "4j", 0, 0.3335, 0.5], ["Rh", "4l", 0, 0.5, 0.2585], ["Rh", "8n", 0, 0.1694, 0.2623]]}}, "values": {"formation_energy_eV_per_atom": -0.388, "energy_above_hull_meV_per_atom": 0, "cohesive_energy_eV_per_atom": 4.26, "band_gap_eV": 0.0, "states_at_fermi_level_per_eV_per_atom": 0.36, "unenhanced_sommerfeld_coefficient_mJ_per_K2_per_mol_of_atoms": 0.85, "density_g_per_cm3": 7.94, "volume_Å3_per_atom": 14.27, "magnetic_order": "antiferromagnetic", "kind_of_order_is_decided_in_this_method": true, "net_moment_μB_per_formula_unit": 0.0, "dimensions_of_bonding": 3, "is_polar": false, "nearest_neighbours_Å": {"Cr–Rh": 2.59, "Mg–Rh": 2.62}, "neighbours": {"Mg1": "8 Rh (4 at 2.68 and 4 at 2.73 Å) and 6 Mg (4 at 3.05 and 2 at 3.08 Å)", "Mg2": "8 Rh (4 at 2.62 and 4 at 2.64 Å), 4 Cr at 3.02 Å and 2 Mg at 3.08 Å", "Mg3": "8 Rh (2 at 2.66, 2 at 2.68 and 4 at 2.70 Å), 4 Mg (2 at 3.04 and 2 at 3.05 Å) and 2 Cr at 3.08 Å", "Cr": "8 Rh (4 at 2.59 and 4 at 2.60 Å), 4 Mg (2 at 3.02 and 2 at 3.08 Å) and 2 Cr at 3.09 Å", "Rh1": "2 Cr at 2.59 Å, 6 Mg (2 at 2.62 and 4 at 2.68 Å) and 5 Rh (1 at 2.98 and 4 at 3.08 Å)", "Rh2": "3 Cr (1 at 2.59 and 2 at 2.60 Å), 5 Mg at 2.64 to 2.73 Å and 5 Rh (1 at 2.91, 2 at 2.99 and 2 at 3.08 Å)"}, "lowest_mixture_of_other_formulas": [{"formula": "Mg3CrRh4", "space_group": "P4/mmm", "share_of_atoms": 0.889, "formation_energy_eV_per_atom": -0.418, "structure_is_from": "our own calculations"}, {"formula": "CrRh", "space_group": "P4/mmm", "share_of_atoms": 0.111, "formation_energy_eV_per_atom": -0.15, "structure_is_by_analogy": true}], "energy_above_that_mixture_meV_per_atom": 0}, "notes_on_the_results": {"notes": ["The relaxed crystal is itself among the listed phases, one built by analogy with a form of Mg₂TiRh₃.", "In its magnetic order, a distortion shifts atoms by up to 0.01 Å, which is averaged out in the structure that is given."]}, "run_times": {"relaxation_and_ground_state": ["The learned potential PET-OMat, first guess at the structure, which DFT may not use (12 atoms): 12 s on 4 vCPUs (AMD EPYC).", "r²SCAN single point, 2 runs (12 atoms): 14 s (48 k-points, spin-polarised) and 16 s (270 k-points, light settings) on 4 vCPUs (AMD EPYC).", "r²SCAN single point, 20 runs (spin-polarised): from 8 s (12 atoms, 270 k-points, light settings) to 59 s (24 atoms, 270 k-points) on 16 vCPUs (AMD EPYC), summing to 6.8 min.", "r²SCAN relaxation, 4 runs (spin-polarised): from 18 s (12 atoms, 216 k-points, 5 steps) to 50 s (24 atoms, 135 k-points, 4 steps) on 16 vCPUs (AMD EPYC), summing to 2.0 min.", "r²SCAN single point with band energies (24 atoms, 270 k-points, bands at 205 k-points, spin-polarised): 1.7 min on 16 vCPUs (AMD EPYC).", "Together these used 2.8 vCPU-hours."]}}